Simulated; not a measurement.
{"formula": "Ca2CuGa3", "space_group": "Cm", "property": "Bader charges", "method": {"name": "r²SCAN, with Bader's analysis of the density", "program": "our DFT code", "known_error": "In our tests on over 100 crystals, our DFT code's and VASP's mean charges of an element differed by 0.01 e in the median, and by about 0.3 e at most, in perchlorates, where our DFT code's match a calculation with all the electrons."}, "notes": ["Sites are numbered by element in the order of the structure's list, and are given only where an element's atoms differ by 0.05 e or more.", "A Bader charge is not an oxidation state: in a salt it's usually smaller, and in an alloy it also counts how the atoms share the space.", "Our own script averages the atoms' charges, and gives any maximum of the density on a bond between two like atoms of a non-metal or metalloid to those atoms.", "Electrons between the atoms, as in an electride, count as an atom's unless the density has a maximum there."], "values": {"mean_charges_e": {"Ca": 1.35, "Cu": -0.69, "Ga": -0.67}, "charges_of_unlike_sites_e": {"Ga1": -0.69, "Ga2": -0.7, "Ga3": -0.62}, "mean_basin_volumes_Å3": {"Ca": 14.1, "Cu": 20.9, "Ga": 24.1}}, "structure": {"cell": {"a": 10.512, "b": 4.372, "c": 7.216, "beta": 132.99}, "sites": [["Ca", "2a", 0, 0, 0], ["Ca", "2a", 0.0935, 0, 0.5946], ["Cu", "2a", 0.3802, 0, 0.5711], ["Ga", "2a", 0.3845, 0, 0.1989], ["Ga", "2a", 0.7006, 0, 1.0043], ["Ga", "2a", 0.7188, 0, 0.4093]], "relaxed_in": "r²SCAN", "starting_structure": "a calculated one from the Alexandria database"}, "ground_state": {"method": "r²SCAN", "program": "our DFT code", "energy_above_hull_meV_per_atom": 0, "magnetic_order": "none"}, "run_times": {"this_property": ["Our DFT code, r²SCAN single point with Bader charges (6 atoms, 768 k-points): 79 s on 4 vCPUs (AMD EPYC)."]}}